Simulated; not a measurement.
{"formula": "CaIn2Bi2", "space_group": "I4/mmm", "property": "optical response and colour of a metal", "method": {"name": "r²SCAN+rVV10", "program": "dft", "known_error": "In our tests on 21 metals, its reflectance near 633 nm missed the measured one by 4 percentage points in the median, but by 19 to 28 in copper, TiN and AuAl₂, and in an earlier test by 38 in VN."}, "notes": ["The spectrum is that of independent particles, without local fields or spin–orbit coupling. The free electrons' damping isn't calculated, but taken as 0.1 eV. The transitions between bands are smeared by 0.1 eV, and their lifetimes, which would smooth peaks and dips, are left out.", "A reflectance is a flat surface's at normal incidence, and the colour is that of its mirror reflection in daylight. They and ε are means over polarisations. The film is free-standing and has that mean ε, and the sunlight is AM1.5G. The sphere is far smaller than the wavelength, and a value for a range is a mean over photon energy. The dip is the lowest clear local minimum from 390 to 750 nm, and its place is only rough.", "The lowest plasmon is taken as the first energy at which ε₁ rises through zero with an ε₂ under 2, or under 5 if that zero is sharp. The strongest peak of energy loss can lie far higher. Over 8 eV ε₁ often grazes zero, so the plasmon can be many eV wide, and another zero could have counted. Its energy hasn't been tested against measurement."], "caution": "The crystal's structure or ground state is in some doubt; see the notes after the results.", "structure": {"cell": {"a": 4.281, "c": 16.826}, "sites": [["Ca", "2a", 0, 0, 0], ["In", "4d", 0, 0.5, 0.25], ["Bi", "4e", 0, 0, 0.409]], "relaxed_in": "r²SCAN+rVV10", "starting_structure": "a calculated one from the Alexandria database"}, "values": {"unscreened_plasma_energy_of_free_electrons_eV": 5.61, "least_unscreened_plasma_energy_over_polarisations_eV": 5.1, "polarisation_of_plasmon_and_onset": "across c", "lowest_plasmon_eV": 12.73, "interband_onset_eV": null, "reflectance_percent": {"450 nm": 59, "550 nm": 53, "633 nm": 57, "650 nm": 58}, "permittivity_at_633_nm": {"ε1": -9.8, "ε2": 18}, "dip_in_reflectance": {"wavelength_nm": 570, "reflectance_percent": 50}, "interband_ε2": {"0.5 eV": 24, "0.75 eV": 26, "1 eV": 26, "1.25 eV": 26, "1.5 eV": 37, "2 eV": 17, "3 eV": 14, "5 eV": 4.5}, "plasmonic_quality_−ε1/ε2_at_633_nm": 0.53, "colour_CIELAB": {"L*": 79, "a*": 0, "b*": -5, "C*": 5}, "sunlight_absorbed_by_an_opaque_piece_percent": 37, "daylight_through_a_10_nm_film_percent": 24, "width_of_hyperbolic_range_eV": 0.0, "absorption_of_a_small_sphere_in_water_um2_per_um3": {"400 to 700 nm": 14, "700 to 1350 nm": 6.4}, "mean_interband_ε2_from_800_to_2500_nm": 27}, "ground_state": {"method": "r²SCAN+rVV10", "program": "dft", "energy_above_hull_meV_per_atom": 134, "magnetic_order": "none"}, "notes_on_the_results": {"notes": ["The free electrons' plasma energy is 5.61 eV (5.8 across c and 5.1 along c). The plasmon is given for light polarised across c, where the crystal conducts best. That polarisation's ε₁ first rises through zero at 2.02 eV, but with an ε₂ of 11 that is too damped to count as a plasmon. The lowest zero that is sharp, or has little loss, is the plasmon at 12.73 eV.", "Up to 8 eV, the mean ε₂ of the transitions between bands has a local peak of 37 at 1.5 eV. For light polarised across c, the ε₂ of the transitions between bands is already over 1 at 0.3 eV, the lowest energy that is looked at, so no onset is given. A clear window, in which it stays under 1 just above the plasmon, is looked for only where the plasmon lies under 5 eV.", "At 633 nm, by axis, ε is −0.85 + 12i across c and −28 + 32i along c. Depending on the polarisation, it reflects 46% across c and 78% along c, a contrast of 31 points by the unrounded values.", "Between 0.5 and 5 eV, a small sphere of it in water absorbs with its most prominent peak at 2.04 eV, where its cross-section for each volume is 14 μm² per μm³ and ε is 0.29 + 11i for the polarisation that absorbs most. By 5 eV that cross-section has risen further, to 91. The sphere's plasmon needs ε₁ near −3.5 and a small ε₂.", "From 0.72 eV to 1.50 eV, ε₁ is negative for one polarisation and positive for another, and that is the widest of several such stretches. But to count as hyperbolic it has to be larger in size than ε₂ in both, and no such range is 0.05 eV wide. Within that stretch it comes nearest at 1.36 eV, where ε is −5.2 + 16i across c and 16 + 59i along c.", "The remaining notes are on the crystal's structure and ground state.", "Another structure of this formula, one built by analogy with a form of CaIn₂P₂, in space group P6_3/mmc, lies 131 meV per atom below the crystal."]}, "run_times": {"this_property": ["r²SCAN+rVV10 single point with independent-particle optics (5 atoms, 400 k-points, 200-point k-mesh for the optics, 82 bands, k·p interpolation between the k-points): 34 s on 4 vCPUs (AMD EPYC)."]}}